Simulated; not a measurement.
{"material": "ScGe on BP(001)", "family": "metallic compounds on III–V and II–VI semiconductors", "design": {"semiconductor": "BP", "face": "(001)", "contact": "ScGe"}, "name": "ScGe on BP(001)", "semiconductor": "BP", "semiconductor_face": "(001)", "contact": "ScGe", "contact_structure": "CrB type", "contact_space_group": "Cmcm", "spin": "none, so any magnetic order is left out", "terminating_element": null, "segregated_element": null, "method": "Periodic cells of alternating semiconductor and contact, each with two interfaces and its own orientation of the contact, which takes the strain. The learned potential PET-MAD chose each cell's endings and arrangement. Our DFT code then relaxed all but the semiconductor's middle in r²SCAN (PAW, 480 eV). A barrier joins r²SCAN's Fermi level to the bulk's HSE06 band edges through the electrostatic potential in that middle, with spin–orbit coupling in the valence edge. It and the interface energy are means of the cell's two interfaces. The interface energy is against the bulk semiconductor and the strained contact, whose strain energy is the learned potential's, at the chemical potentials given, which are in the middle of any range that is left free, and against the pure element for any added atoms. That with no reservoir has each cell at the potentials that favour it least, of those that the two crystals allow. A relaxation has settled once its forces are under 0.12 eV/Å and the next step promises under 0.03 eV, or once they are under 0.35 eV/Å and two steps have gained under 0.03 eV.", "check_against_measurements": {"summary": "This method failed its comparison with measurements on such contacts. Against 47 published barriers of cleanly laid contacts on III–V crystals, nearly all pure metals and two on an antimony-covered face, it was 0.30 eV off (root mean square), and 0.19 eV too low on average. The difference between two contacts on one crystal was 0.22 eV off, which is worse than the 0.17 eV of predicting none, though the difference between two semiconductors under one metal did beat that. These compounds, the ordered alloys and interface energies are unchecked. So these values are this method's, and aren't known to be a real contact's.", "properties": {}}, "notes": ["with one cell, the barrier is that of the arrangement found, and another search could give a different one", "every interface is clean and at 0 K; the search lets the outer 3 to 4 Å of each crystal mix, which for a reactive metal can take up most or all of the contact, as that may be only 11 Å thick", "the search is short and can miss the lowest arrangement, and the barriers have no image lowering or band bending", "the k-mesh is shifted to leave out the zone's centre, so states at a band's very edge aren't sampled; a negative barrier means that the Fermi level lies in the band, and its size is rough", "VASP supplied the band edges' small steps from the k-mesh to the true extrema, and the spin–orbit shift"], "caution": "Some of these results are doubtful; see the notes after them.", "electron_barrier_eV": 0.83, "hole_barrier_eV": 1.12, "hse06_band_gap_eV": 1.95, "interface_energy_J_per_m2": 0.74, "interface_energy_with_no_reservoir_J_per_m2": 1.71, "values_are": "means over the cells", "cells_without_a_result": 0, "barrier_standard_error_eV": 0.14, "barrier_standard_error_is": "from the 0.14 eV by which such a contact's cells usually scatter", "chemical_potentials_against_the_elements_eV": {"B": -0.48, "P": -0.48, "Sc": -0.91, "Ge": -0.91}, "cells": [{"contact_face": "(110)", "contact_strains_percent": [3.7, -3.1], "area_angstrom2": 61.6, "formula": "B54Ge18P60Sc23", "electron_barrier_eV": 0.83, "hole_barrier_eV": 1.12, "interface_energy_J_per_m2": 0.74, "rough_electron_barriers_at_the_semiconductors_upper_and_lower_faces_from_the_field_in_its_middle_eV": [0.77, 0.89], "k_mesh": [4, 4, 1], "largest_force_eV_per_angstrom": 0.064, "relaxation_settled": true, "thickest_mixed_layer_angstrom": 0.0, "contact_atoms": 41, "contact_atoms_over_3.6_angstrom_from_the_semiconductors": 25, "structure_from_the_learned_potential": {"lattice_angstrom": [[6.409, 0.0, 0.0], [0.0, 9.614, 0.0], [3.145, -2.286, 34.976]], "species": ["Ge", "Ge", "Ge", "Ge", "Ge", "Ge", "Sc", "Sc", "Sc", "Sc", "Sc", "P", "P", "P", "P", "P", "P", "B", "B", "B", "B", "B", "B", "P", "P", "P", "P", "P", "P", "B", "B", "B", "B", "B", "B", "P", "P", "P", "P", "P", "P", "B", "B", "B", "B", "B", "B", "P", "P", "P", "P", "P", "P", "B", "B", "B", "B", "B", "B", "P", "P", "P", "P", "P", "P", "B", "B", "B", "B", "B", "B", "P", "P", "P", "P", "P", "P", "B", "B", "B", "B", "B", "B", "P", "P", "P", "P", "P", "P", "B", "B", "B", "B", "B", "B", "P", "P", "P", "P", "P", "P", "B", "B", "B", "B", "B", "B", "P", "P", "P", "P", "P", "P", "B", "B", "B", "B", "B", "B", "P", "P", "P", "P", "P", "P", "Sc", "Sc", "Sc", "Sc", "Sc", "Sc", "Ge", "Ge", "Ge", "Ge", "Ge", "Ge", "Sc", "Sc", "Sc", "Sc", "Sc", "Sc", "Ge", "Ge", "Ge", "Ge", "Ge", "Ge", "Sc", "Sc", "Sc", "Sc", "Sc", "Sc"], "cartesian_positions_angstrom": [[2.782, 8.901, -14.02], [4.905, 5.614, -13.987], [0.665, 2.477, -13.869], [0.413, 9.469, -13.501], [2.462, 6.385, -13.458], [4.601, 3.021, -13.398], [4.783, 7.943, -12.466], [2.858, 1.293, -12.027], [0.158, 5.002, -11.788], [3.335, 4.996, -11.367], [6.246, 1.404, -11.344], [1.633, 3.177, -10.356], [4.846, 3.217, -10.244], [4.693, 9.356, -10.232], [1.603, 9.188, -10.227], [1.579, 6.816, -10.221], [4.877, 6.654, -10.191], [6.381, 9.549, -9.104], [0.034, 3.208, -9.1], [3.213, 3.216, -9.108], [3.21, 6.466, -9.079], [3.156, 9.536, -9.044], [0.034, 6.476, -9.034], [3.195, 1.586, -7.986], [0.015, 1.581, -7.98], [0.031, 4.823, -7.97], [3.199, 4.823, -7.971], [6.392, 8.026, -7.859], [3.206, 8.001, -7.854], [4.804, 1.592, -6.845], [4.819, 4.816, -6.84], [1.609, 1.596, -6.827], [1.609, 4.816, -6.815], [1.597, 8.013, -6.758], [4.802, 8.011, -6.746], [1.604, 3.204, -5.687], [1.598, 6.401, -5.652], [1.608, 0.011, -5.656], [4.809, 3.203, -5.701], [4.81, 6.394, -5.656], [4.806, 0.014, -5.658], [3.207, 0.009, -4.525], [3.208, 3.203, -4.549], [3.205, 6.404, -4.527], [6.411, 0.008, -4.529], [6.409, 3.205, -4.549], [6.408, 6.402, -4.523], [3.205, 1.602, -3.399], [3.205, 4.807, -3.399], [3.205, 8.012, -3.399], [6.409, 1.602, -3.399], [6.409, 4.807, -3.399], [6.409, 8.012, -3.399], [4.807, 8.012, -2.266], [4.807, 1.602, -2.266], [4.807, 4.807, -2.266], [1.602, 8.012, -2.266], [1.602, 1.602, -2.266], [1.602, 4.807, -2.266], [4.807, 9.614, -1.133], [4.807, 3.205, -1.133], [4.807, 6.409, -1.133], [1.602, 9.614, -1.133], [1.602, 3.205, -1.133], [1.602, 6.409, -1.133], [0.0, 6.409, 0.0], [0.0, 0.0, 0.0], [0.0, 3.205, 0.0], [3.205, 6.409, 0.0], [3.205, 0.0, 0.0], [3.205, 3.205, 0.0], [0.0, 8.012, 1.133], [0.0, 1.602, 1.133], [0.0, 4.807, 1.133], [3.205, 8.012, 1.133], [3.205, 1.602, 1.133], [3.205, 4.807, 1.133], [1.602, 4.807, 2.266], [1.602, 8.012, 2.266], [1.602, 1.602, 2.266], [4.807, 4.807, 2.266], [4.807, 8.012, 2.266], [4.807, 1.602, 2.266], [1.602, 6.409, 3.399], [1.602, 0.0, 3.399], [1.602, 3.205, 3.399], [4.807, 6.409, 3.399], [4.807, 0.0, 3.399], [4.807, 3.205, 3.399], [3.202, 3.201, 4.531], [3.205, 6.418, 4.53], [3.205, 0.0, 4.536], [0.004, 3.201, 4.536], [-0.002, 6.411, 4.537], [-0.0, -0.005, 4.534], [3.199, 4.812, 5.644], [3.206, 8.015, 5.679], [3.203, 1.599, 5.674], [-0.002, 4.806, 5.667], [-0.003, 8.012, 5.68], [0.005, 1.593, 5.669], [4.784, 4.805, 6.781], [1.615, 4.814, 6.79], [4.815, 1.603, 6.8], [1.602, 8.012, 6.817], [1.6, 1.584, 6.821], [4.805, 8.018, 6.83], [1.587, 3.217, 7.906], [4.774, 3.212, 7.908], [4.808, 6.379, 7.929], [1.623, 6.409, 7.937], [4.812, 0.031, 7.962], [1.612, 9.586, 7.982], [6.388, 3.288, 9.017], [0.009, 6.382, 9.055], [3.162, 3.162, 9.061], [3.224, 6.401, 9.098], [6.409, 0.018, 9.11], [3.233, 9.608, 9.123], [6.366, 1.747, 10.127], [3.19, 4.735, 10.178], [6.324, 7.937, 10.196], [3.466, 8.007, 10.279], [3.03, 1.566, 10.326], [0.001, 4.833, 10.337], [1.96, 6.477, 11.523], [4.651, 3.189, 11.557], [0.458, 0.11, 11.824], [1.435, 3.269, 12.174], [5.363, 6.605, 12.339], [3.519, 0.081, 12.496], [3.545, 4.978, 13.555], [5.781, 1.844, 13.62], [1.497, 8.141, 13.683], [1.077, 5.507, 14.071], [3.28, 2.355, 14.119], [5.43, 8.702, 14.163], [3.464, 7.179, 15.242], [5.56, 4.024, 15.237], [1.325, 0.809, 15.231], [2.441, 4.112, 16.177], [4.592, 0.913, 16.175], [0.316, 7.3, 16.2], [0.468, 2.563, 17.261], [2.61, 8.982, 17.252], [4.738, 5.766, 17.259], [0.18, -0.042, 17.87], [2.314, 6.351, 17.861], [4.445, 3.126, 17.879], [4.614, 8.025, 18.902], [0.34, 4.803, 18.914], [2.473, 1.578, 18.932], [3.6, 4.916, 19.86], [5.752, 1.721, 19.94], [1.501, 8.146, 19.891]]}, "structure_relaxed_in_r2scan": {"lattice_angstrom": [[6.409, 0.0, 0.0], [0.0, 9.614, 0.0], [3.258, -2.276, 35.106]], "species": ["Ge", "Ge", "Ge", "Ge", "Ge", "Ge", "Sc", "Sc", "Sc", "Sc", "Sc", "P", "P", "P", "P", "P", "P", "B", "B", "B", "B", "B", "B", "P", "P", "P", "P", "P", "P", "B", "B", "B", "B", "B", "B", "P", "P", "P", "P", "P", "P", "B", "B", "B", "B", "B", "B", "P", "P", "P", "P", "P", "P", "B", "B", "B", "B", "B", "B", "P", "P", "P", "P", "P", "P", "B", "B", "B", "B", "B", "B", "P", "P", "P", "P", "P", "P", "B", "B", "B", "B", "B", "B", "P", "P", "P", "P", "P", "P", "B", "B", "B", "B", "B", "B", "P", "P", "P", "P", "P", "P", "B", "B", "B", "B", "B", "B", "P", "P", "P", "P", "P", "P", "B", "B", "B", "B", "B", "B", "P", "P", "P", "P", "P", "P", "Sc", "Sc", "Sc", "Sc", "Sc", "Sc", "Ge", "Ge", "Ge", "Ge", "Ge", "Ge", "Sc", "Sc", "Sc", "Sc", "Sc", "Sc", "Ge", "Ge", "Ge", "Ge", "Ge", "Ge", "Sc", "Sc", "Sc", "Sc", "Sc", "Sc"], "cartesian_positions_angstrom": [[2.74, 8.888, -14.113], [4.856, 5.658, -14.105], [0.62, 2.517, -14.032], [0.362, 9.479, -13.53], [2.445, 6.397, -13.492], [4.547, 3.011, -13.472], [4.731, 7.947, -12.46], [2.636, 1.337, -12.269], [0.384, 4.863, -12.257], [3.488, 4.882, -11.529], [6.083, 1.516, -11.494], [1.615, 3.183, -10.363], [4.838, 3.231, -10.139], [4.709, 9.435, -10.228], [1.61, 9.221, -10.245], [1.562, 6.768, -10.245], [4.846, 6.569, -10.204], [6.394, 9.552, -9.117], [0.055, 3.211, -9.077], [3.183, 3.209, -9.094], [3.184, 6.459, -9.098], [3.158, 9.541, -9.052], [0.015, 6.477, -9.051], [3.182, 1.58, -7.979], [0.025, 1.579, -7.975], [0.033, 4.832, -7.965], [3.178, 4.825, -7.966], [6.384, 8.022, -7.883], [3.205, 8.0, -7.88], [4.806, 1.588, -6.846], [4.81, 4.818, -6.842], [1.603, 1.587, -6.812], [1.605, 4.825, -6.801], [1.593, 8.011, -6.771], [4.798, 8.012, -6.758], [1.601, 3.204, -5.685], [1.598, 6.408, -5.652], [1.606, 0.004, -5.657], [4.807, 3.203, -5.705], [4.808, 6.397, -5.662], [4.803, 0.011, -5.662], [3.205, 0.006, -4.526], [3.207, 3.203, -4.548], [3.205, 6.406, -4.528], [6.408, 0.005, -4.53], [6.406, 3.204, -4.547], [6.407, 6.404, -4.525], [3.205, 1.602, -3.399], [3.205, 4.807, -3.399], [3.205, 8.012, -3.399], [6.409, 1.602, -3.399], [6.409, 4.807, -3.399], [6.409, 8.012, -3.399], [4.807, 8.012, -2.266], [4.807, 1.602, -2.266], [4.807, 4.807, -2.266], [1.602, 8.012, -2.266], [1.602, 1.602, -2.266], [1.602, 4.807, -2.266], [4.807, 9.614, -1.133], [4.807, 3.205, -1.133], [4.807, 6.409, -1.133], [1.602, 9.614, -1.133], [1.602, 3.205, -1.133], [1.602, 6.409, -1.133], [0.0, 6.409, 0.0], [0.0, 0.0, 0.0], [0.0, 3.205, 0.0], [3.205, 6.409, 0.0], [3.205, 0.0, 0.0], [3.205, 3.205, 0.0], [0.0, 8.012, 1.133], [0.0, 1.602, 1.133], [0.0, 4.807, 1.133], [3.205, 8.012, 1.133], [3.205, 1.602, 1.133], [3.205, 4.807, 1.133], [1.602, 4.807, 2.266], [1.602, 8.012, 2.266], [1.602, 1.602, 2.266], [4.807, 4.807, 2.266], [4.807, 8.012, 2.266], [4.807, 1.602, 2.266], [1.602, 6.409, 3.399], [1.602, 0.0, 3.399], [1.602, 3.205, 3.399], [4.807, 6.409, 3.399], [4.807, 0.0, 3.399], [4.807, 3.205, 3.399], [3.203, 3.203, 4.534], [3.204, 6.415, 4.531], [3.204, -0.002, 4.539], [0.0, 3.201, 4.538], [-0.004, 6.407, 4.541], [-0.003, -0.008, 4.535], [3.195, 4.814, 5.651], [3.202, 8.01, 5.681], [3.201, 1.599, 5.673], [-0.009, 4.803, 5.676], [-0.006, 8.008, 5.681], [-0.0, 1.59, 5.665], [4.773, 4.805, 6.796], [1.608, 4.807, 6.795], [4.813, 1.597, 6.799], [1.595, 8.006, 6.816], [1.594, 1.586, 6.81], [4.802, 8.01, 6.832], [1.58, 3.204, 7.913], [4.767, 3.2, 7.917], [4.796, 6.387, 7.955], [1.604, 6.401, 7.943], [4.811, 0.017, 7.961], [1.61, 9.596, 7.965], [6.386, 3.287, 9.022], [-0.009, 6.375, 9.086], [3.144, 3.129, 9.07], [3.199, 6.397, 9.101], [6.415, 0.016, 9.102], [3.226, 9.608, 9.111], [6.327, 1.738, 10.121], [3.203, 4.724, 10.153], [6.37, 7.958, 10.194], [3.361, 8.034, 10.259], [3.008, 1.526, 10.338], [0.019, 4.823, 10.34], [2.054, 6.45, 11.556], [4.628, 3.21, 11.543], [0.562, 0.138, 11.779], [1.419, 3.361, 12.212], [5.416, 6.675, 12.285], [3.589, 0.119, 12.502], [3.589, 4.985, 13.571], [5.807, 1.826, 13.603], [1.552, 8.146, 13.666], [1.129, 5.542, 14.106], [3.315, 2.406, 14.135], [5.502, 8.749, 14.184], [3.517, 7.194, 15.264], [5.607, 4.028, 15.238], [1.372, 0.82, 15.247], [2.512, 4.166, 16.21], [4.671, 0.965, 16.194], [0.4, 7.356, 16.237], [0.53, 2.588, 17.267], [2.678, 9.001, 17.267], [4.809, 5.781, 17.272], [0.246, 0.005, 17.909], [2.38, 6.398, 17.908], [4.509, 3.182, 17.91], [4.666, 8.038, 18.95], [0.388, 4.826, 18.945], [2.526, 1.606, 18.964], [3.679, 4.955, 19.903], [5.844, 1.777, 19.96], [1.571, 8.177, 19.927]]}}], "notes_on_the_results": {"notes": ["in cell 1 the two interfaces together are rich in the semiconductor's anions, as the search could choose among a face's endings and add atoms; a real contact with fewer to draw on could have another barrier", "the search could add or remove atoms at the chemical potentials given, as if from a reservoir, and the interface energy includes what that gained; had the two crystals been their only source, with pure elements left over, the same cells would give 1.71 J/m², or less if those elements reacted in turn"]}, "run_times": ["structure search with the learned potential PET-MAD (155 atoms): 779 s on 16 vCPUs (AMD EPYC).", "r²SCAN relaxation in our DFT code (155 atoms): 296 s on 16 vCPUs (Intel Xeon).", "r²SCAN single point in our DFT code (155 atoms): 741 s on 16 vCPUs (Intel Xeon)."]}